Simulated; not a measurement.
{"subject": "ZnO with Ti on 2.78% of the Zn sites (1.2×10²¹ cm⁻³)", "series": ["Dopants on 2.78% of the Zn sites of ZnO (1.2×10²¹ cm⁻³)", "Ti on Zn in ZnO"], "host": {"name": "ZnO", "space_group": "P6_3mc", "conventional_vectors_ang": {"a": [3.235, 0.0, 0.0], "b": [-1.618, 2.802, 0.0], "c": [0.0, 0.0, 5.212]}, "about": "Its lattice was relaxed beforehand in our DFT code, with r²SCAN.", "conduction_edge_at": "Γ", "valence_edge_at": "Γ"}, "cell": {"about": "One neutral dopant in a periodic cell with the undoped lattice, so the dopants form an ordered array, all of them substitutional, with no pairs, clusters or compensating defects. It doesn't show whether so much can be dissolved, or how much of it would be active in a real sample. In particular, one neutral dopant can't form a negative DX centre by taking another's electron.", "formula": "Zn35O36Ti", "nearest_dopants_apart_ang": 9.7, "vectors_ang": [[9.706, 0.0, 0.0], [4.853, 8.406, 0.0], [0.0, 0.0, 10.423]]}, "structure": {"method": "r²SCAN in VASP 6.6.1 (our patched build), on a k-mesh of 3×3×3, through Γ, with our own optimiser. PBEsol first relaxed 6 starts with no symmetry in a cell of 72 atoms: the dopant on its site, with its neighbours moved out or in, with a bond broken in either of two ways, and shaken. r²SCAN then relaxed the lowest few there, each with the symmetry that it nearly had, and the best once more with no symmetry and a bond stretched. That search was repeated in a cell of 32 atoms, where free electrons cost more, and its best form, if new, was tried too. A form with less symmetry is taken only if it's lower by about 0.03 eV. In r²SCAN, a dopant whose valence differs from the replaced atom's began with a moment, and unless one is given lost it, or was lower without it. A hybrid's own relaxation, which wasn't run, might trap a carrier that this leaves free. On a k-mesh of 4×4×4, shifted off Γ, the best form's forces were large, so it was relaxed again there.", "known_error": "The search can miss a lower form for a dopant with two or more spare electrons. ", "site": "Zn site, beside 4 O", "point_group": "3m", "keeps_the_site's_symmetry": true, "dopant's_move_ang": 0.01, "bonds_ang": ["O 1.843", "O 1.846", "O 1.846", "O 1.846"], "the_replaced_atom's_bonds_ang": ["O 1.971", "O 1.971", "O 1.971", "O 1.978"], "atoms_near_the_dopant_ang": ["Ti 0.000 0.000 0.000", "O 0.000 0.000 1.843", "O -1.520 -0.878 -0.572", "O 0.000 1.755 -0.572", "O 1.520 -0.878 -0.572", "O 0.000 0.000 -3.163", "Zn -1.640 -0.947 -2.662", "Zn 0.000 1.894 -2.662", "Zn 1.640 -0.947 -2.662", "Zn -1.670 -0.964 2.665", "Zn 0.000 1.929 2.665", "Zn 1.670 -0.964 2.665", "Zn 1.669 2.841 0.027", "Zn -1.626 -2.866 0.027", "Zn 3.295 0.025 0.027", "Zn 1.626 -2.866 0.027", "Zn -3.295 0.025 0.027", "Zn -1.669 2.841 0.027", "O 3.225 1.862 -0.625", "O 0.000 -3.724 -0.625", "O -3.226 1.862 -0.625", "O 1.612 2.792 1.982", "O -1.611 -2.792 1.982", "O 3.224 0.001 1.982", "O 1.611 -2.792 1.982", "O -3.224 0.000 1.982", "O -1.612 2.792 1.982"]}, "lattice_strain": {"method": "r²SCAN in VASP 6.6.1 (our patched build): the doped cell's stress, less the undoped cell's and corrected for the plane waves' cutoff and the forces left on its atoms, over the host's stiffness. This is the strain that would free the cell, to first order, averaged over the dopant's orientations. It includes the free carriers' own effect. The bands below are at the undoped lattice, and the gap's further change is the undoped host's under this strain, in r²SCAN.", "known_error": "Against measured lattices, for 17 dopants in Si, Ge, diamond, GaAs, GaSb and two oxides, the median error in the strain over the dopants' density was 0.25 Å³, or 9%, with every sign right, which passed our check. In those oxides, Nb's in SrTiO₃ was 1% too large, and Sn's in In₂O₃ 37% too small. It has no layered host.", "mean_linear_strain_percent": 0.368, "by_axis_percent": {"across c": 0.323, "along c": 0.459}, "linear_strain_over_the_dopants'_density_ang3": 3.13, "gap's_further_change_eV": -0.018}, "bands": {"method": "Each method is a self-consistent run in VASP 6.6.1 (our patched build) on the structure above, with a Gaussian smearing of 0.08 eV and no spin–orbit coupling. Our own script unfolds its orbitals by projecting them on the host's Bloch states. A doped cell's band edge is where most of the weight of the host's edge state has gone, so the dopant's own states may lie in the gap beyond it. Where the dopant splits degenerate states, an edge or valley is the mean of those that fold onto one k-point of the cell. Changes are from the same cell with no dopant, and an edge's own shift is against the mean potential at the cores of the host's atoms beyond the dopant's neighbours. A share on an atom is that of the weight within all the atoms' spheres. Carriers count as free where over half of their orbital (or 35%, if that gives a whole number of them) lies on the host's few states nearest the edge, or nearly all on its nearest dozen, and the edge itself holds some. Two filled orbitals that share one such state evenly count as one. The plane waves reach 430 eV, with the PAW files O_GW, Ti_sv and Zn_GW. The undoped host's Fermi surface for that many carriers comes from fine k-meshes of its primitive cell, in the same method, at 0 K, and gives the rigid bands' values. The unfolded band's shift and slope at one pair of k-points then give the values with the dopant, and those with the same carriers in a uniform background in its place. Those points lie away from the array's Bragg planes, on HSE06's surface for the nearest of 0.5, 1, 2 or 3 carriers in the cell. An ordered array also slows an orbital just by mixing in the host's states that it folds nearby, as a random alloy wouldn't. So the slope is divided by that which the same mixture of up to 14 of the nearest would have in the rigid bands. The Fermi level and the edges keep the array's repulsion between those states, except among nearly level ones, whose mean is taken. The optical mass is ne²/ε₀ωp², with ωp unscreened, so a measured plasma edge lies lower by about √ε∞. It has no enhancement by phonons. None of these functionals has the carriers' dynamical screening, which narrows a real doped crystal's gap, and only the hybrid has part of their exchange. The absorption edge is the lowest vertical transition that the carriers don't block, whether or not it's allowed, with no excitons or band tails. The band that holds no carriers is taken to shift as its edge does. The array folds host states near the conduction edge onto each other, and the dopant's self-consistent potential mixes them. The scattering potential is the root-mean-square matrix element between those that first become nearly level, about 1.05 eV from the edge and 0.60 Å⁻¹ apart, times the cell's volume. Where a second band is nearly level at the same wavevector, the mean includes the element with it too, which may be zero by symmetry. In the Born approximation the rate of scattering between them goes as its square. It isn't a mobility, and says nothing of scattering between other states. It's left out where the dopant mixes them strongly with further levels. Levels are from the doped cell's valence edge, and their ranges are over the k-points that were run. The dopant's own are the states with over a quarter of their weight on it, within the energies that were looked at.", "known_error": "The masses missed our check against measured plasma energies: for 10 pairs of host and dopant, HSE06's median error was 32%, and the meta-GGAs' 19 to 34%. In HSE06, Mo in In₂O₃ got no mass, and counts as a miss. P in Ge was within 1%, Sn in In₂O₃ about 10% too light, C in GaAs 45% too heavy, and Nb in SrTiO₃ 65% too light. Two labs' masses for Al in ZnO themselves differ by a factor of 1.8. The rise of the absorption edge, or of the Fermi level over the valence edge, missed our check: for 10 donors in oxides and GaN, HSE06's was always above the measured one, by a median of 0.24 eV, or 82%, and the meta-GGAs' by 0.23 to 0.29 eV. It had the right order in 39 of the 41 pairs of one lab's samples that differ by over 0.05 eV. The gap's narrowing by carriers missed our check: for Si in β-Ga₂O₃ and Zn in GaAs, HSE06 gave only about 12% of that inferred from measurements, and the meta-GGAs about 5%. Which of a dopant's carriers are bound, and its own levels, weren't checked against measurements, and one dopant in a cell can't be a mixture of charge states. Mo on 6.25% of In₂O₃'s In sites has no free electrons here in HSE06, though measured Mo-doped films have 2 to 5×10²⁰ cm⁻³. In our tests on F in ZnO and Al in Si, a cutoff of 620 eV with finer grids moved the meta-GGAs' change of gap, Fermi level and mass by at most 1%. For Al in 54 atoms of Si, a finer k-mesh moved HSE06's by 3%, 1% and under 1%. The array's shape matters. For 147 dopants in two shapes of cell, scaled to one concentration, r²SCAN's change of gap differed by a median of 0.012 eV (28% of it), and for one in ten by over 0.04 eV, or more than its own size. Between two shapes of cell, for 120 donors and acceptors in r²SCAN, the dopant's effect on the Fermi level differed by a median of 0.006 eV (2% of its depth), and for one in ten by over 0.04 eV (9%). Its effect on the mass differed by under 4% of the mass for nine in ten.", "HSE06, a screened hybrid": {"k_mesh": "2×2×2, shifted off Γ", "spin": "It was started with a moment, and the array's moments are all parallel. An edge's level is the two spins' mean.", "outcome": "Each dopant gives 2 free electrons to the host's conduction band, or 2.4×10²¹ cm⁻³.", "moment_bohr_magnetons": {"in_the_dopant's_sphere": 0.02, "in_its_neighbours'": 0.0}, "undoped_gap_eV": 2.514, "gap_change_eV": -0.206, "conduction_edge": {"shift_eV": -0.229, "weight_kept_percent": 98, "on_the_dopant_percent": 0.8, "minority_spin_over_majority_eV": 0.099}, "valence_edge": {"shift_eV": -0.023, "weight_kept_percent": 82, "on_the_dopant_percent": 0.1, "minority_spin_over_majority_eV": 0.014}, "free_electrons": {"with_the_dopant": {"fermi_level_above_the_conduction_edge_eV": 1.672, "fermi_level_above_the_valence_edge_eV": 3.98, "absorption_edge's_rise_eV": 1.672, "optical_mass_in_electron_masses": 0.534, "unscreened_plasma_energy_eV": 2.46}, "undoped_in_a_uniform_background": {"gap_change_eV": -0.243, "fermi_level_above_the_conduction_edge_eV": 1.751, "absorption_edge's_rise_eV": 1.727, "optical_mass_in_electron_masses": 0.514, "unscreened_plasma_energy_eV": 2.51}, "undoped_with_rigid_bands": {"fermi_level_above_the_conduction_edge_eV": 1.663, "absorption_edge's_rise_eV": 1.881, "optical_mass_in_electron_masses": 0.533, "optical_mass_by_axis": {"across c": 0.54, "along c": 0.52}, "unscreened_plasma_energy_eV": 2.47, "states_at_the_fermi_level_per_eV_cm3": 2.9e+21}}, "band_at_the_fermi_surface": {"slope_over_the_undoped_band's": 1.0, "with_only_the_seven_nearest_put_down_to_the_array": 1.0, "with_the_array's_own_slowing": 0.99, "weight_kept_percent": 93, "on_the_dopant_percent": 3.5, "mostly_in_its_shell": "d", "on_the_replaced_atom_when_undoped_percent": 1.2}, "scattering_potential_for_electrons_eV_ang3": 9.0, "dopant's_own_levels": [{"shell": "d", "lies": "in the conduction band", "spin": "majority", "mean_eV": 4.34, "range_eV": [4.32, 4.36], "filled_percent": 0, "on_the_dopant_percent": 83}, {"shell": "d", "lies": "in the conduction band", "spin": "minority", "mean_eV": 4.37, "range_eV": [4.35, 4.39], "filled_percent": 0, "on_the_dopant_percent": 83}, {"shell": "d", "lies": "in the conduction band", "spin": "majority", "mean_eV": 5.24, "range_eV": [4.92, 5.45], "filled_percent": 0, "on_the_dopant_percent": 54}, {"shell": "d", "lies": "in the conduction band", "spin": "minority", "mean_eV": 5.28, "range_eV": [4.97, 5.48], "filled_percent": 0, "on_the_dopant_percent": 54}], "energies_looked_at_eV": [-1.1, 5.8]}, "r²SCAN, a meta-GGA": {"k_mesh": "4×4×4, shifted off Γ", "spin": "It was started with a moment, and lost it.", "outcome": "Each dopant gives 2 free electrons to the host's conduction band, or 2.4×10²¹ cm⁻³.", "undoped_gap_eV": 1.232, "gap_change_eV": -0.021, "conduction_edge": {"shift_eV": -0.029, "weight_kept_percent": 98, "on_the_dopant_percent": 0.8}, "valence_edge": {"shift_eV": -0.009, "weight_kept_percent": 81, "on_the_dopant_percent": 0.1}, "free_electrons": {"with_the_dopant": {"fermi_level_above_the_conduction_edge_eV": 1.607, "fermi_level_above_the_valence_edge_eV": 2.819, "absorption_edge's_rise_eV": 1.796, "optical_mass_in_electron_masses": 0.591, "unscreened_plasma_energy_eV": 2.34}, "undoped_in_a_uniform_background": {"gap_change_eV": -0.05, "fermi_level_above_the_conduction_edge_eV": 1.691, "absorption_edge's_rise_eV": 1.85, "optical_mass_in_electron_masses": 0.565, "unscreened_plasma_energy_eV": 2.4}, "undoped_with_rigid_bands": {"fermi_level_above_the_conduction_edge_eV": 1.677, "absorption_edge's_rise_eV": 1.886, "optical_mass_in_electron_masses": 0.565, "optical_mass_by_axis": {"across c": 0.573, "along c": 0.551}, "unscreened_plasma_energy_eV": 2.39, "states_at_the_fermi_level_per_eV_cm3": 3.1e+21}, "rigid_bands'_change_with_spin_orbit_coupling": {"fermi_level's_depth_eV": 0.0, "optical_mass_percent": 0}}, "band_at_the_fermi_surface": {"slope_over_the_undoped_band's": 0.96, "with_only_the_seven_nearest_put_down_to_the_array": 0.96, "with_the_array's_own_slowing": 0.95, "weight_kept_percent": 91, "on_the_dopant_percent": 4.9, "mostly_in_its_shell": "d", "on_the_replaced_atom_when_undoped_percent": 1.2}, "scattering_potential_for_electrons_eV_ang3": 23.0, "dopant's_own_levels": [{"shell": "d", "lies": "in the conduction band", "mean_eV": 2.94, "range_eV": [2.84, 2.96], "filled_percent": 1, "on_the_dopant_percent": 75}, {"shell": "d", "lies": "in the conduction band", "mean_eV": 2.99, "range_eV": [2.96, 3.04], "filled_percent": 0, "on_the_dopant_percent": 80}, {"shell": "d", "lies": "in the conduction band", "mean_eV": 4.0, "range_eV": [3.52, 4.47], "filled_percent": 0, "on_the_dopant_percent": 58}], "energies_looked_at_eV": [-1.1, 4.7], "notes": ["It may also have a state with a moment, as another method does. Their energies weren't compared."]}, "TASK, a meta-GGA made for band gaps": {"k_mesh": "4×4×4, shifted off Γ", "spin": "It was started with a moment, and the array's moments are all parallel. An edge's level is the two spins' mean.", "outcome": "States that aren't host-like lie at the Fermi level and pin it, so each dopant gives about 1.68 free electrons to the host's conduction band, or 2.0×10²¹ cm⁻³. That is our estimate of what the band holds once it has one Fermi level with those states, whose own levels are held fixed. The run's coarse k-mesh counts 1.77. It's more sensitive still to the dopant's bonds, which are r²SCAN's in every method. ", "moment_bohr_magnetons": {"in_the_dopant's_sphere": 0.3, "in_its_neighbours'": -0.04}, "undoped_gap_eV": 2.069, "gap_change_eV": -0.059, "conduction_edge": {"shift_eV": -0.069, "weight_kept_percent": 98, "on_the_dopant_percent": 0.8, "minority_spin_over_majority_eV": 0.013}, "valence_edge": {"shift_eV": -0.01, "weight_kept_percent": 83, "on_the_dopant_percent": 0.1, "minority_spin_over_majority_eV": 0.0}, "free_electrons": {"with_the_dopant": {"fermi_level_above_the_conduction_edge_eV": 1.482, "fermi_level_above_the_valence_edge_eV": 3.491, "absorption_edge's_rise_eV": 1.614}, "undoped_with_rigid_bands": {"fermi_level_above_the_conduction_edge_eV": 1.482, "absorption_edge's_rise_eV": 1.675, "optical_mass_in_electron_masses": 0.52, "optical_mass_by_axis": {"across c": 0.527, "along c": 0.506}, "unscreened_plasma_energy_eV": 2.29, "states_at_the_fermi_level_per_eV_cm3": 2.7e+21}}, "scattering_potential_for_electrons_eV_ang3": 32.0, "dopant's_own_levels": [{"shell": "d", "lies": "in the conduction band", "spin": "majority", "mean_eV": 3.51, "range_eV": [3.4, 3.56], "filled_percent": 16, "on_the_dopant_percent": 79}, {"shell": "d", "lies": "in the conduction band", "spin": "minority", "mean_eV": 4.06, "range_eV": [3.98, 4.11], "filled_percent": 0, "on_the_dopant_percent": 64}, {"shell": "d", "lies": "in the conduction band", "spin": "minority", "mean_eV": 4.14, "range_eV": [4.08, 4.38], "filled_percent": 0, "on_the_dopant_percent": 79}, {"shell": "d", "lies": "in the conduction band", "spin": "majority", "mean_eV": 4.86, "range_eV": [4.57, 5.31], "filled_percent": 0, "on_the_dopant_percent": 60}, {"shell": "d", "lies": "in the conduction band", "spin": "minority", "mean_eV": 5.1, "range_eV": [4.76, 5.52], "filled_percent": 0, "on_the_dopant_percent": 58}], "energies_looked_at_eV": [-1.1, 5.5], "notes": ["We couldn't follow the unfolded band at the sampled k-points, where the dopant mixes strongly with it or another band crosses it, so it's given no mass, and its Fermi level takes the host's band as rigid beyond the edge."]}, "LAK, a meta-GGA made for gaps and bonding": {"k_mesh": "4×4×4, shifted off Γ", "spin": "It was started with a moment, and lost it.", "outcome": "Each dopant gives 2 free electrons to the host's conduction band, or 2.4×10²¹ cm⁻³.", "undoped_gap_eV": 1.465, "gap_change_eV": -0.007, "conduction_edge": {"shift_eV": -0.015, "weight_kept_percent": 98, "on_the_dopant_percent": 0.9}, "valence_edge": {"shift_eV": -0.008, "weight_kept_percent": 81, "on_the_dopant_percent": 0.1}, "free_electrons": {"with_the_dopant": {"fermi_level_above_the_conduction_edge_eV": 1.571, "fermi_level_above_the_valence_edge_eV": 3.028, "absorption_edge's_rise_eV": 1.772, "optical_mass_in_electron_masses": 0.595, "unscreened_plasma_energy_eV": 2.33}, "undoped_in_a_uniform_background": {"gap_change_eV": -0.022, "fermi_level_above_the_conduction_edge_eV": 1.653, "absorption_edge's_rise_eV": 1.839, "optical_mass_in_electron_masses": 0.56, "unscreened_plasma_energy_eV": 2.41}, "undoped_with_rigid_bands": {"fermi_level_above_the_conduction_edge_eV": 1.645, "absorption_edge's_rise_eV": 1.853, "optical_mass_in_electron_masses": 0.561, "optical_mass_by_axis": {"across c": 0.567, "along c": 0.549}, "unscreened_plasma_energy_eV": 2.4, "states_at_the_fermi_level_per_eV_cm3": 3.1e+21}}, "band_at_the_fermi_surface": {"slope_over_the_undoped_band's": 0.94, "with_only_the_seven_nearest_put_down_to_the_array": 0.94, "with_the_array's_own_slowing": 0.94, "weight_kept_percent": 83, "on_the_dopant_percent": 9.9, "mostly_in_its_shell": "d", "on_the_replaced_atom_when_undoped_percent": 1.2}, "scattering_potential_for_electrons_eV_ang3": 18.0, "dopant's_own_levels": [{"shell": "d", "lies": "in the conduction band", "mean_eV": 3.11, "range_eV": [3.04, 3.13], "filled_percent": 1, "on_the_dopant_percent": 74}, {"shell": "d", "lies": "in the conduction band", "mean_eV": 3.16, "range_eV": [3.13, 3.23], "filled_percent": 0, "on_the_dopant_percent": 80}, {"shell": "d", "lies": "in the conduction band", "mean_eV": 4.13, "range_eV": [3.71, 4.45], "filled_percent": 0, "on_the_dopant_percent": 59}], "energies_looked_at_eV": [-1.1, 5.0], "notes": ["It may also have a state with a moment, as another method does. Their energies weren't compared."]}}, "run_times": ["PBEsol relaxation of a doped cell in VASP, 6 runs (72 atoms): 463 to 1,464 s each on 16 vCPUs (AMD EPYC).", "r²SCAN relaxation of a doped cell in VASP, 12 runs (32 to 72 atoms): 346 to 6,616 s each on 32 vCPUs (AMD EPYC).", "PBEsol relaxation of a doped cell in VASP, 6 runs (32 atoms): 153 to 673 s each on 8 vCPUs (AMD EPYC, Intel Xeon).", "r²SCAN relaxation of a doped cell in VASP, 3 runs (32 atoms): 870 to 2,435 s each on 16 vCPUs (AMD EPYC).", "r²SCAN stress of the doped cell in VASP, 2 runs (72 atoms): 1,519 to 2,801 s each on 32 vCPUs (AMD EPYC).", "r²SCAN stress of the undoped cell in VASP (72 atoms): 1,327 s on 16 vCPUs (AMD EPYC).", "r²SCAN bands of the doped cell in VASP (72 atoms): 1,071 s on 32 vCPUs (AMD EPYC).", "r²SCAN bands of the undoped cell in VASP (72 atoms): 650 s on 32 vCPUs (AMD EPYC).", "r²SCAN bands of the undoped cell with carriers in a uniform background in VASP (72 atoms): 1,123 s on 32 vCPUs (AMD EPYC).", "TASK bands of the doped cell in VASP (72 atoms): 3,668 s on 32 vCPUs (Intel Xeon).", "TASK bands of the undoped cell in VASP (72 atoms): 1,200 s on 32 vCPUs (AMD EPYC).", "TASK bands of the undoped cell with carriers in a uniform background in VASP (72 atoms): 1,132 s on 32 vCPUs (AMD EPYC).", "LAK bands of the doped cell in VASP (72 atoms): 1,677 s on 32 vCPUs (AMD EPYC).", "LAK bands of the undoped cell in VASP (72 atoms): 619 s on 32 vCPUs (AMD EPYC).", "LAK bands of the undoped cell with carriers in a uniform background in VASP (72 atoms): 574 s on 32 vCPUs (AMD EPYC).", "HSE06 bands of the doped cell in VASP (72 atoms): 9,721 s on 32 vCPUs (AMD EPYC).", "HSE06 bands of the undoped cell in VASP (72 atoms): 3,093 s on 32 vCPUs (AMD EPYC).", "HSE06 bands of the undoped cell with carriers in a uniform background in VASP (72 atoms): 3,571 s on 32 vCPUs (AMD EPYC)."]}